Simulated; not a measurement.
{"formula": "Sr3TeO4Br2", "space_group": "Amm2", "property": "band gap", "method": {"name": "HSE06, without phonons or spin–orbit coupling, but for the values that name the coupling", "program": "dft", "known_error": "In our tests on crystals other than halides to which it gave 4 to 6 eV, HSE06 missed 14 measured band gaps by 0.4 eV on average, nearly always too narrow, and 28 edges of absorption by as much, either way."}, "notes": ["HSE06's band edges were sought on its k-mesh, at points where the ground state's bands lie at or near their edges, and where its own levels pointed to a narrower gap. So a place that symmetry doesn't fix is usually taken from those bands, and is only rough.", "The change that spin–orbit coupling makes to the gap is from HSE06 made self-consistent with it.", "Coordinates of k are in the reciprocal axes of the conventional cell."], "values": {"band_gap_eV": 4.59, "gap_type": "indirect", "valence_top_at": "near k = (0.5, 0.43, 0)", "conduction_bottom_at": "Γ", "least_direct_gap_eV": 5.0, "least_direct_gap_at": "Γ", "band_gap_with_spin_orbit_eV": 4.57, "least_direct_gap_with_spin_orbit_eV": 4.99}, "structure": {"cell": {"a": 5.696, "b": 5.703, "c": 13.208}, "sites": [["Sr", "2a", 0, 0, 0], ["Sr", "2a", 0, 0, 0.3115], ["Sr", "2b", 0.5, 0, 0.5053], ["Te", "2b", 0.5, 0, 0.8435], ["Br", "2a", 0, 0, 0.6332], ["Br", "2b", 0.5, 0, 0.1448], ["O", "8f", 0.2714, 0.2292, 0.8991]], "relaxed_in": "r²SCAN", "starting_structure": "a calculated one, made by putting other elements into a structure from the Materials Project or the Crystallography Open Database and relaxing it with the learned potential PET-OMat"}, "ground_state": {"method": "r²SCAN", "program": "dft", "energy_above_hull_meV_per_atom": 0, "band_gap_eV": 3.93, "band_gap_with_spin_orbit_eV": 3.91, "magnetic_order": "none"}, "run_times": {"this_property": ["HSE06 single point with band energies, 2 runs (10 atoms): 8 s (3×3×3 k-mesh, bands at 1 k-point) and 13 s (36 k-points, bands at 4 k-points) on 16 vCPUs (AMD EPYC).", "HSE06+SOC single point with band energies (10 atoms, 3×3×3 k-mesh, bands at 1 k-point): 36 s on 16 vCPUs (AMD EPYC).", "Together these used 15 vCPU-minutes."]}}